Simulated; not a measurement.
{"material": "amorphous Si₀.₇Hf₀.₃O₂ on Si", "family": "amorphous insulators on silicon, germanium and other cubic channels", "design": {"channel": "Si", "host": "Si", "guest": "Hf", "share": 0.3, "nitrogen": 0}, "what": "one periodic stack of amorphous Si₀.₇Hf₀.₃O₂ and Si(001), with two interfaces", "formula": "Hf12O96Si116", "method": "A stack is periodic, with two abrupt interfaces on Si(001), and has no native oxide, interlayer, hydrogen or fixed charge. The insulator has just enough extra anions to take the electrons of the faces' cut bonds. The insulator was melted and quenched between the faces by the learned potential PET-MAD, with every mass set to 25 u, under restraints that keep the channel whole, its back bonds free of anions, the anions apart and the film unpolarised. Then r²SCAN relaxed it for up to about eight steps at one k-point, with the channel's inner planes held, and lined up the two sides by the potentials at their atoms. The insulator's edges are medians over 6 cells of the glass alone, which PET-MAD quenched and r²SCAN relaxed. They are from PBE0 with 1/ε∞ of exact exchange, in one snapshot of PET-MAD's zero-point and 300 K vibrations. The channel's edges are HSE06's at r²SCAN's lattice, with the valence edge raised as spin–orbit coupling raises r²SCAN's. The code is our DFT code, but for the channel's lattice and spin–orbit shift and the glass's ε∞, which are VASP's.", "check_against_measurements": {"summary": "This method failed its check, against internal photoemission from one group on 12 channels and photoemission from seven groups on silicon. Between channels, a change in the insulator's conduction edge over the channel's valence edge was 0.68 eV off (root mean square), where 0.5 was allowed and predicting no change gives 0.70. A change of insulator was 0.69 eV off for electrons, against 0.64, and 0.87 for holes, against 0.92. Without silica, both were about twice as far off as predicting no change. Against internal photoemission, the conduction edges of insulators other than silica lay 0.5 eV too low on silicon, on average, and 0.5 eV too high on germanium. Barriers for holes were 0.7 eV too high on average, and Al₂O₃'s and HfO₂'s on silicon 0.9 to 2.3 eV too high. Nine of the alloy channels weren't compared, SiGe among them. The channel's gap, which the barrier for electrons subtracts, is unchecked, as are the density, the permittivity and the bonds.", "properties": {}}, "caveats": ["The potential feels no long-range field, and it sets where the ions near the interface end up, and so the interface's dipole. Melting eight pairs again in r²SCAN moved their mean barriers by up to 0.7 eV, and the standard errors leave that out.", "A stack has a gap if r²SCAN gives it over 0.3 eV at its one k-point. The others are averaged in, and the mean is unsound if they are the majority.", "By our own rule, a cell is partly crystallised if its cations' strongest Bragg peak is over half a perfect crystal's. Glassy ones have 0.15 to 0.4 of it, and some lie between.", "The hybrid's gaps of these glasses can miss those of real films by about 2 eV either way. Silica's is 9.9 eV against a measured 8.9 (Afanas'ev and Stesmans, 2000)."], "against_photoemission": "This very pair wasn't compared. In the check's Si₀.₆Hf₀.₄O₂ on Si, the insulator's conduction edge over the channel's valence edge is 0.28 eV above one group's measured value, and the barrier for holes is 1.22 eV above one group's measured value. This design may miss by another amount.", "this_stack": {"electron_barrier_ev": 1.75, "hole_barrier_ev": 5.578, "r2scan_gap_at_one_k_point_ev": 1.298}, "mean_of_all_stacks": {"electron_barrier_ev": 2.41, "hole_barrier_ev": 4.919, "percent_with_a_gap": 90.0}, "partly_crystallised": false, "strongest_bragg_peak_of_the_cations": 0.232, "mean_atom_of_the_channel_faces": {"bonds_to_insulator_anions": 2.062, "bonds_to_insulator_cations": 0.0, "bonds_along_the_face": 0.0, "share_with_under_four_bonds": 0.0}, "largest_force_left_ev_angstrom": 0.094, "quench_ps": 13.8, "structure_from_learned_potential": {"lattice_angstrom": [[10.88, 0.0, 0.0], [0.0, 10.88, 0.0], [0.0, 0.0, 32.028]], "sites_fractional": [["Si", 0.0394, 0.0284, 0.424], ["Si", 0.2499, 0.2362, 0.4247], ["Si", 0.9782, 0.4782, 0.4244], ["Si", 0.2743, 0.7829, 0.4308], ["Si", 0.4938, 0.9771, 0.4213], ["Si", 0.7604, 0.277, 0.4241], ["Si", 0.4631, 0.498, 0.4231], ["Si", 0.7617, 0.7873, 0.423], ["Si", 0.1333, 0.3806, 0.3847], ["Si", 0.3853, 0.1255, 0.3821], ["Si", 0.1297, 0.8752, 0.3836], ["Si", 0.3665, 0.6402, 0.3822], ["Si", 0.6094, 0.3759, 0.3827], ["Si", 0.8764, 0.1273, 0.3858], ["Si", 0.6267, 0.8769, 0.3766], ["Si", 0.8717, 0.6299, 0.3852], ["Si", 0.0028, 0.2531, 0.3416], ["Si", 0.2535, 0.0009, 0.3403], ["Si", 0.0008, 0.7496, 0.3415], ["Si", 0.2499, 0.5054, 0.3404], ["Si", 0.5015, 0.2488, 0.3383], ["Si", 0.7559, 0.0065, 0.3395], ["Si", 0.4997, 0.7492, 0.3383], ["Si", 0.7452, 0.5029, 0.3417], ["Si", 0.125, 0.125, 0.2972], ["Si", 0.375, 0.375, 0.2972], ["Si", 0.125, 0.625, 0.2972], ["Si", 0.375, 0.875, 0.2972], ["Si", 0.625, 0.125, 0.2972], ["Si", 0.875, 0.375, 0.2972], ["Si", 0.625, 0.625, 0.2972], ["Si", 0.875, 0.875, 0.2972], ["Si", 0.0, 0.0, 0.2548], ["Si", 0.25, 0.25, 0.2548], ["Si", 0.0, 0.5, 0.2548], ["Si", 0.25, 0.75, 0.2548], ["Si", 0.5, 0.0, 0.2548], ["Si", 0.75, 0.25, 0.2548], ["Si", 0.5, 0.5, 0.2548], ["Si", 0.75, 0.75, 0.2548], ["Si", 0.125, 0.375, 0.2123], ["Si", 0.375, 0.125, 0.2123], ["Si", 0.125, 0.875, 0.2123], ["Si", 0.375, 0.625, 0.2123], ["Si", 0.625, 0.375, 0.2123], ["Si", 0.875, 0.125, 0.2123], ["Si", 0.625, 0.875, 0.2123], ["Si", 0.875, 0.625, 0.2123], ["Si", 0.0, 0.25, 0.1698], ["Si", 0.25, 0.0, 0.1698], ["Si", 0.0, 0.75, 0.1698], ["Si", 0.25, 0.5, 0.1698], ["Si", 0.5, 0.25, 0.1698], ["Si", 0.75, 0.0, 0.1698], ["Si", 0.5, 0.75, 0.1698], ["Si", 0.75, 0.5, 0.1698], ["Si", 0.125, 0.125, 0.1274], ["Si", 0.375, 0.375, 0.1274], ["Si", 0.125, 0.625, 0.1274], ["Si", 0.375, 0.875, 0.1274], ["Si", 0.625, 0.125, 0.1274], ["Si", 0.875, 0.375, 0.1274], ["Si", 0.625, 0.625, 0.1274], ["Si", 0.875, 0.875, 0.1274], ["Si", 0.0062, 0.9908, 0.0822], ["Si", 0.2524, 0.2495, 0.084], ["Si", 0.0031, 0.4937, 0.0823], ["Si", 0.2498, 0.7502, 0.0831], ["Si", 0.5026, 0.9961, 0.0859], ["Si", 0.7542, 0.2501, 0.0852], ["Si", 0.4936, 0.5008, 0.0864], ["Si", 0.7555, 0.7492, 0.0852], ["Si", 0.1385, 0.3753, 0.0386], ["Si", 0.3823, 0.1205, 0.0433], ["Si", 0.1306, 0.8628, 0.0339], ["Si", 0.377, 0.6251, 0.0417], ["Si", 0.6157, 0.3722, 0.0465], ["Si", 0.884, 0.1263, 0.0428], ["Si", 0.6337, 0.8783, 0.0443], ["Si", 0.8731, 0.6229, 0.0407], ["Si", 0.0391, 0.2154, 0.9996], ["Si", 0.2539, 0.0142, 0.9971], ["Si", 0.0143, 0.7089, 0.9917], ["Si", 0.2447, 0.5456, 0.9883], ["Si", 0.5266, 0.2247, 0.0012], ["Si", 0.7366, 0.0243, 0.0021], ["Si", 0.5274, 0.7375, 0.0029], ["Si", 0.7113, 0.5203, 0.0064], ["O", 0.5136, 0.5369, 0.5965], ["O", 0.8752, 0.371, 0.4304], ["O", 0.6938, 0.8901, 0.8223], ["O", 0.0619, 0.9749, 0.9135], ["O", 0.6965, 0.2631, 0.7127], ["O", 0.9954, 0.2579, 0.5611], ["Hf", 0.983, 0.3507, 0.8072], ["O", 0.8662, 0.7518, 0.592], ["O", 0.9771, 0.2376, 0.9533], ["O", 0.2899, 0.4427, 0.9542], ["O", 0.2884, 0.6693, 0.9602], ["Si", 0.4008, 0.3708, 0.8343], ["O", 0.8203, 0.0575, 0.5153], ["O", 0.9088, 0.5855, 0.7339], ["O", 0.4519, 0.0496, 0.6051], ["O", 0.0476, 0.4588, 0.6791], ["O", 0.8306, 0.2204, 0.8112], ["O", 0.9316, 0.7831, 0.8581], ["O", 0.6866, 0.751, 0.4664], ["Si", 0.5841, 0.2666, 0.6799], ["O", 0.3235, 0.9161, 0.5327], ["Si", 0.1189, 0.5153, 0.6392], ["O", 0.6231, 0.6295, 0.9873], ["O", 0.5814, 0.7912, 0.7193], ["O", 0.0169, 0.5227, 0.4719], ["O", 0.7998, 0.6809, 0.8005], ["O", 0.7176, 0.7744, 0.8833], ["O", 0.9523, 0.1358, 0.7276], ["O", 0.7458, 0.4286, 0.9685], ["O", 0.3316, 0.9983, 0.9509], ["Hf", 0.8994, 0.9031, 0.9148], ["O", 0.9581, 0.0152, 0.8007], ["Si", 0.1332, 0.3177, 0.5645], ["O", 0.2801, 0.0451, 0.6901], ["Si", 0.2599, 0.1646, 0.8001], ["Hf", 0.1495, 0.1155, 0.8913], ["O", 0.5902, 0.3869, 0.6512], ["Hf", 0.8096, 0.1288, 0.6918], ["O", 0.3555, 0.1227, 0.7646], ["O", 0.4054, 0.5169, 0.8229], ["Si", 0.6591, 0.6162, 0.4851], ["Hf", 0.8877, 0.115, 0.5751], ["O", 0.6554, 0.5741, 0.7443], ["O", 0.6357, 0.1282, 0.9858], ["Si", 0.612, 0.9189, 0.6965], ["O", 0.6322, 0.1531, 0.6498], ["Si", 0.3122, 0.3904, 0.4966], ["O", 0.8817, 0.1178, 0.6355], ["Si", 0.0421, 0.5173, 0.7259], ["O", 0.9275, 0.5344, 0.5534], ["Si", 0.4686, 0.5652, 0.5497], ["O", 0.2386, 0.5931, 0.6554], ["Si", 0.9224, 0.5826, 0.5054], ["O", 0.2751, 0.8019, 0.7006], ["O", 0.055, 0.401, 0.7557], ["O", 0.3842, 0.8841, 0.4359], ["Si", 0.5976, 0.8461, 0.8603], ["O", 0.2258, 0.2025, 0.5705], ["O", 0.1236, 0.1695, 0.7785], ["O", 0.5149, 0.7391, 0.8385], ["O", 0.6117, 0.9184, 0.6448], ["O", 0.3424, 0.471, 0.4543], ["O", 0.0077, 0.4995, 0.8373], ["Si", 0.395, 0.1041, 0.7163], ["O", 0.278, 0.3073, 0.8148], ["Hf", 0.854, 0.3523, 0.9299], ["O", 0.7628, 0.531, 0.6136], ["Si", 0.8809, 0.6047, 0.5954], ["Hf", 0.6421, 0.1147, 0.5056], ["O", 0.1541, 0.7663, 0.5596], ["O", 0.4461, 0.2342, 0.6964], ["O", 0.4381, 0.6046, 0.8986], ["Si", 0.3532, 0.3291, 0.9305], ["O", 0.141, 0.1093, 0.987], ["O", 0.6053, 0.6218, 0.6659], ["Si", 0.7918, 0.5732, 0.7658], ["O", 0.2389, 0.7466, 0.4792], ["O", 0.5084, 0.0112, 0.7143], ["O", 0.4919, 0.818, 0.9611], ["O", 0.0969, 0.5828, 0.9873], ["Si", 0.5952, 0.0433, 0.6167], ["O", 0.2514, 0.0797, 0.8414], ["Si", 0.0351, 0.0603, 0.7595], ["O", 0.7001, 0.2465, 0.4696], ["Si", 0.3101, 0.673, 0.9107], ["O", 0.1441, 0.4139, 0.6041], ["O", 0.016, 0.6171, 0.6221], ["O", 0.4211, 0.4367, 0.5284], ["O", 0.1602, 0.6091, 0.7312], ["O", 0.1079, 0.8985, 0.6528], ["O", 0.1078, 0.9495, 0.7364], ["Hf", 0.9198, 0.9067, 0.5001], ["O", 0.4072, 0.3593, 0.8845], ["Hf", 0.6865, 0.3552, 0.831], ["O", 0.7867, 0.5433, 0.4888], ["O", 0.5713, 0.5481, 0.453], ["Hf", 0.0382, 0.8208, 0.6015], ["O", 0.75, 0.3003, 0.8839], ["O", 0.5238, 0.9378, 0.8914], ["O", 0.9855, 0.9625, 0.5651], ["Si", 0.6206, 0.5189, 0.6308], ["O", 0.7462, 0.9696, 0.709], ["O", 0.946, 0.496, 0.9174], ["Si", 0.56, 0.6469, 0.7129], ["O", 0.6289, 0.5203, 0.8503], ["O", 0.3238, 0.8179, 0.8992], ["O", 0.4133, 0.6111, 0.7165], ["Hf", 0.3531, 0.0826, 0.556], ["Si", 0.2723, 0.777, 0.5284], ["O", 0.5926, 0.6225, 0.5294], ["O", 0.4655, 0.2769, 0.9582], ["O", 0.6851, 0.0712, 0.5765], ["Si", 0.7944, 0.7823, 0.8367], ["Si", 0.9001, 0.1083, 0.8362], ["O", 0.365, 0.6699, 0.5451], ["O", 0.4837, 0.1671, 0.5282], ["O", 0.8544, 0.8916, 0.4413], ["O", 0.8408, 0.0316, 0.8731], ["O", 0.8026, 0.959, 0.9622], ["Si", 0.5005, 0.5952, 0.8527], ["O", 0.1386, 0.1395, 0.4266], ["O", 0.0155, 0.1994, 0.8553], ["O", 0.1848, 0.3958, 0.5237], ["O", 0.2454, 0.2318, 0.922], ["O", 0.1936, 0.6223, 0.8852], ["Si", 0.1907, 0.9244, 0.6943], ["Si", 0.4187, 0.8976, 0.927], ["O", 0.5734, 0.0119, 0.4626], ["O", 0.0551, 0.9836, 0.4731], ["O", 0.3034, 0.2554, 0.4733], ["O", 0.975, 0.7431, 0.9421], ["Si", 0.2749, 0.6528, 0.7016], ["Hf", 0.0172, 0.6214, 0.8834], ["O", 0.8105, 0.44, 0.7896], ["O", 0.9386, 0.7287, 0.5059], ["O", 0.521, 0.3002, 0.816]]}, "structure_after_r2scan": {"lattice_angstrom": [[10.88, 0.0, 0.0], [0.0, 10.88, 0.0], [0.0, 0.0, 32.028]], "sites_fractional": [["Si", 0.0349, 0.0301, 0.4241], ["Si", 0.2428, 0.236, 0.4243], ["Si", 0.9714, 0.4811, 0.4258], ["Si", 0.2703, 0.785, 0.4307], ["Si", 0.4884, 0.9764, 0.4211], ["Si", 0.7555, 0.2808, 0.4239], ["Si", 0.4568, 0.4927, 0.4232], ["Si", 0.7487, 0.7803, 0.421], ["Si", 0.1285, 0.3833, 0.3857], ["Si", 0.3804, 0.1256, 0.3827], ["Si", 0.1257, 0.8765, 0.3842], ["Si", 0.3668, 0.6425, 0.3836], ["Si", 0.6041, 0.3748, 0.3819], ["Si", 0.8716, 0.1289, 0.3867], ["Si", 0.6214, 0.8794, 0.3755], ["Si", 0.8679, 0.6293, 0.3849], ["Si", 0.001, 0.2527, 0.342], ["Si", 0.2517, 0.9994, 0.3402], ["Si", 0.9993, 0.7492, 0.3414], ["Si", 0.25, 0.5053, 0.3411], ["Si", 0.4984, 0.2459, 0.338], ["Si", 0.7554, 0.0069, 0.3394], ["Si", 0.4976, 0.7484, 0.3377], ["Si", 0.7429, 0.5013, 0.3413], ["Si", 0.125, 0.125, 0.2972], ["Si", 0.375, 0.375, 0.2972], ["Si", 0.125, 0.625, 0.2972], ["Si", 0.375, 0.875, 0.2972], ["Si", 0.625, 0.125, 0.2972], ["Si", 0.875, 0.375, 0.2972], ["Si", 0.625, 0.625, 0.2972], ["Si", 0.875, 0.875, 0.2972], ["Si", 0.0, 0.0, 0.2548], ["Si", 0.25, 0.25, 0.2548], ["Si", 0.0, 0.5, 0.2548], ["Si", 0.25, 0.75, 0.2548], ["Si", 0.5, 0.0, 0.2548], ["Si", 0.75, 0.25, 0.2548], ["Si", 0.5, 0.5, 0.2548], ["Si", 0.75, 0.75, 0.2548], ["Si", 0.125, 0.375, 0.2123], ["Si", 0.375, 0.125, 0.2123], ["Si", 0.125, 0.875, 0.2123], ["Si", 0.375, 0.625, 0.2123], ["Si", 0.625, 0.375, 0.2123], ["Si", 0.875, 0.125, 0.2123], ["Si", 0.625, 0.875, 0.2123], ["Si", 0.875, 0.625, 0.2123], ["Si", 0.0, 0.25, 0.1698], ["Si", 0.25, 0.0, 0.1698], ["Si", 0.0, 0.75, 0.1698], ["Si", 0.25, 0.5, 0.1698], ["Si", 0.5, 0.25, 0.1698], ["Si", 0.75, 0.0, 0.1698], ["Si", 0.5, 0.75, 0.1698], ["Si", 0.75, 0.5, 0.1698], ["Si", 0.125, 0.125, 0.1274], ["Si", 0.375, 0.375, 0.1274], ["Si", 0.125, 0.625, 0.1274], ["Si", 0.375, 0.875, 0.1274], ["Si", 0.625, 0.125, 0.1274], ["Si", 0.875, 0.375, 0.1274], ["Si", 0.625, 0.625, 0.1274], ["Si", 0.875, 0.875, 0.1274], ["Si", 0.0062, 0.9918, 0.082], ["Si", 0.2506, 0.2509, 0.084], ["Si", 0.0041, 0.4932, 0.0825], ["Si", 0.2516, 0.7484, 0.0832], ["Si", 0.5029, 0.996, 0.0861], ["Si", 0.7552, 0.2489, 0.0853], ["Si", 0.4946, 0.5, 0.0867], ["Si", 0.7547, 0.7495, 0.0856], ["Si", 0.1391, 0.3773, 0.0369], ["Si", 0.3824, 0.1235, 0.0444], ["Si", 0.1303, 0.8626, 0.0345], ["Si", 0.3788, 0.6235, 0.0416], ["Si", 0.6167, 0.3705, 0.0472], ["Si", 0.884, 0.1269, 0.0416], ["Si", 0.6319, 0.8759, 0.0441], ["Si", 0.8739, 0.6233, 0.0418], ["Si", 0.041, 0.2147, 0.9985], ["Si", 0.2556, 0.0135, 0.9997], ["Si", 0.0146, 0.7088, 0.9931], ["Si", 0.2434, 0.5375, 0.9911], ["Si", 0.5271, 0.2248, 0.0018], ["Si", 0.7353, 0.022, 0.0033], ["Si", 0.5299, 0.7318, 0.0027], ["Si", 0.7163, 0.5164, 0.0081], ["O", 0.5045, 0.5366, 0.5952], ["O", 0.87, 0.3731, 0.434], ["O", 0.6852, 0.8921, 0.8244], ["O", 0.06, 0.9773, 0.9161], ["O", 0.6753, 0.2725, 0.7151], ["O", 0.9837, 0.2612, 0.5617], ["Hf", 0.9643, 0.3603, 0.8087], ["O", 0.8503, 0.7474, 0.5963], ["O", 0.9917, 0.2315, 0.9479], ["O", 0.2894, 0.4384, 0.9547], ["O", 0.29, 0.6621, 0.9617], ["Si", 0.3874, 0.3721, 0.8342], ["O", 0.8079, 0.0612, 0.5164], ["O", 0.9034, 0.5859, 0.7325], ["O", 0.4353, 0.0596, 0.605], ["O", 0.0467, 0.454, 0.6801], ["O", 0.812, 0.224, 0.8115], ["O", 0.9131, 0.7824, 0.8612], ["O", 0.6592, 0.7329, 0.4595], ["Si", 0.5612, 0.2755, 0.6829], ["O", 0.3127, 0.9162, 0.5339], ["Si", 0.1113, 0.5138, 0.6393], ["O", 0.6263, 0.6226, 0.9877], ["O", 0.5757, 0.7996, 0.718], ["O", 0.006, 0.5318, 0.4733], ["O", 0.7938, 0.6873, 0.798], ["O", 0.6915, 0.7524, 0.8799], ["O", 0.9352, 0.1454, 0.7282], ["O", 0.7614, 0.4209, 0.9718], ["O", 0.3389, 0.9931, 0.956], ["Hf", 0.8995, 0.9065, 0.9158], ["O", 0.9425, 0.0223, 0.8009], ["Si", 0.1221, 0.3196, 0.5636], ["O", 0.2617, 0.0491, 0.6931], ["Si", 0.2403, 0.1642, 0.8034], ["Hf", 0.1243, 0.1343, 0.8979], ["O", 0.5647, 0.3998, 0.6559], ["Hf", 0.7928, 0.1445, 0.6923], ["O", 0.3396, 0.1173, 0.769], ["O", 0.3845, 0.5179, 0.8218], ["Si", 0.6438, 0.606, 0.4842], ["Hf", 0.873, 0.1206, 0.5754], ["O", 0.6492, 0.5825, 0.7411], ["O", 0.6345, 0.126, 0.9868], ["Si", 0.5984, 0.9304, 0.6964], ["O", 0.61, 0.1659, 0.6512], ["Si", 0.2998, 0.3936, 0.4955], ["O", 0.8616, 0.133, 0.6359], ["Si", 0.0373, 0.5163, 0.7262], ["O", 0.9187, 0.535, 0.5551], ["Si", 0.4533, 0.5686, 0.5491], ["O", 0.2294, 0.5958, 0.6549], ["Si", 0.9098, 0.5864, 0.5072], ["O", 0.2572, 0.8056, 0.7009], ["O", 0.0463, 0.4052, 0.7584], ["O", 0.3803, 0.8851, 0.4384], ["Si", 0.5812, 0.8412, 0.8588], ["O", 0.2136, 0.2036, 0.5696], ["O", 0.1105, 0.1709, 0.778], ["O", 0.4922, 0.7449, 0.8338], ["O", 0.5977, 0.9318, 0.645], ["O", 0.3304, 0.4748, 0.4534], ["O", 0.9887, 0.509, 0.8383], ["Si", 0.3763, 0.1064, 0.7199], ["O", 0.2634, 0.3076, 0.8166], ["Hf", 0.8554, 0.3476, 0.9292], ["O", 0.7516, 0.5222, 0.6151], ["Si", 0.8689, 0.6007, 0.5974], ["Hf", 0.6319, 0.1199, 0.5044], ["O", 0.138, 0.7715, 0.5593], ["O", 0.4258, 0.2388, 0.701], ["O", 0.431, 0.6088, 0.8961], ["Si", 0.3568, 0.3283, 0.931], ["O", 0.1443, 0.1089, 0.9868], ["O", 0.5956, 0.6344, 0.6629], ["Si", 0.784, 0.5787, 0.7637], ["O", 0.2305, 0.7476, 0.4793], ["O", 0.491, 0.0153, 0.7156], ["O", 0.4964, 0.8091, 0.96], ["O", 0.0966, 0.5848, 0.9871], ["Si", 0.5783, 0.0568, 0.6171], ["O", 0.2203, 0.0885, 0.846], ["Si", 0.0182, 0.0662, 0.7592], ["O", 0.6909, 0.2501, 0.469], ["Si", 0.3039, 0.672, 0.9123], ["O", 0.1368, 0.4142, 0.6037], ["O", 0.0041, 0.6126, 0.624], ["O", 0.4045, 0.44, 0.5288], ["O", 0.1556, 0.6074, 0.7314], ["O", 0.0926, 0.9017, 0.6524], ["O", 0.0836, 0.9519, 0.7354], ["Hf", 0.9042, 0.9096, 0.4995], ["O", 0.404, 0.3628, 0.8843], ["Hf", 0.6711, 0.3612, 0.8289], ["O", 0.7744, 0.5437, 0.4925], ["O", 0.5647, 0.5117, 0.4575], ["Hf", 0.0216, 0.8215, 0.6016], ["O", 0.7429, 0.3262, 0.8826], ["O", 0.5152, 0.9342, 0.8913], ["O", 0.9653, 0.9648, 0.5682], ["Si", 0.6066, 0.5221, 0.6308], ["O", 0.7303, 0.9857, 0.7094], ["O", 0.9508, 0.4896, 0.9191], ["Si", 0.5528, 0.6563, 0.7104], ["O", 0.6115, 0.5278, 0.8434], ["O", 0.3146, 0.8182, 0.9025], ["O", 0.4063, 0.6208, 0.7147], ["Hf", 0.3412, 0.0856, 0.5542], ["Si", 0.2584, 0.7785, 0.5286], ["O", 0.5724, 0.63, 0.5272], ["O", 0.4727, 0.2799, 0.9579], ["O", 0.6709, 0.0834, 0.5778], ["Si", 0.7792, 0.777, 0.8375], ["Si", 0.8863, 0.1153, 0.8364], ["O", 0.3469, 0.6713, 0.5478], ["O", 0.4725, 0.169, 0.5273], ["O", 0.8322, 0.8848, 0.4441], ["O", 0.837, 0.0379, 0.875], ["O", 0.7997, 0.9588, 0.9623], ["Si", 0.4825, 0.6007, 0.8487], ["O", 0.1302, 0.1423, 0.4309], ["O", 0.9959, 0.2136, 0.8559], ["O", 0.1712, 0.3966, 0.5225], ["O", 0.2556, 0.2241, 0.9227], ["O", 0.1852, 0.623, 0.8869], ["Si", 0.1722, 0.9278, 0.6945], ["Si", 0.4164, 0.8935, 0.9289], ["O", 0.5689, 0.0116, 0.4626], ["O", 0.0429, 0.9789, 0.473], ["O", 0.2969, 0.2579, 0.473], ["O", 0.9702, 0.7435, 0.9433], ["Si", 0.2654, 0.6569, 0.7008], ["Hf", 0.0097, 0.6239, 0.8866], ["O", 0.797, 0.4451, 0.7878], ["O", 0.9195, 0.733, 0.5103], ["O", 0.5067, 0.3031, 0.8146]]}, "definitions": "The barrier for holes is the channel's valence edge less the insulator's, and that for electrons is the insulator's conduction edge less the channel's. By our own rule, the glass's valence edge passes over one filled level for every 20 anions, which in oxides usually puts it 0.2 to 0.7 eV under the highest, and with nitrogen can put it further. Its conduction edge passes over up to as many empty levels that are spread over fewer than ten atoms.", "run_times": ["r²SCAN and HSE06 on the channel's crystal in our DFT code (8 atoms): 26 s on 16 vCPUs (Intel Xeon).", "melt, quench and vibrations of the glass with PET-MAD, 6 runs (111 atoms): 2,100 to 2,562 s each on 4 vCPUs (AMD EPYC).", "r²SCAN relaxation of the glass in our DFT code, 6 runs (111 atoms): 136 to 384 s each on 16 vCPUs (AMD EPYC, Intel Xeon).", "levels of the glass in our DFT code, once with HSE06 and twice with dielectric-dependent PBE0, 6 runs (111 atoms): 381 to 595 s each on 16 vCPUs (AMD EPYC, Intel Xeon).", "melt and quench of the insulator on the channel with PET-MAD, 10 runs (224 atoms): 524 to 1,527 s each on 16 vCPUs (AMD EPYC, Intel Xeon).", "r²SCAN relaxation of the stack in our DFT code, 10 runs (224 atoms): 107 to 235 s each on 16 vCPUs (AMD EPYC, Intel Xeon)."]}